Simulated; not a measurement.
{"formula": "Rb4La3AcSe8", "space_group": "R-3m", "property": "electric field gradients and quadrupole couplings", "method": {"name": "r²SCAN+rVV10", "program": "dft", "known_error": "In our tests on 74 crystals, 83 quadrupole couplings of various elements lay typically 10% from the measured ones, and within 25% four times in five, though small ones can be far off."}, "notes": ["The gradients are for atoms at rest. Vzz is the tensor's principal value of largest size. A coupling is the size of eQVzz/h, for the isotope's tabulated quadrupole moment Q (Stone, IAEA, INDC(NDS)-0833, 2021). A site's number counts its element's sites in the structure's order.", "We haven't compared a gradient at Ac with measurement, so the known error doesn't cover it.", "The values leave out spin–orbit coupling.", "The remaining notes are on the crystal's structure and ground state.", "The gap in r²SCAN+rVV10 is typically 20 to 30% too narrow, by our tests.", "With spin–orbit coupling a gap in r²SCAN+rVV10 is usually too narrow, so it needn't be nearer the real one than the gap without."], "structure": {"cell": {"a": 8.952, "c": 23.664}, "sites": [["Rb", "3a", 0, 0, 0], ["Rb", "9e", 0.5, 0, 0], ["La", "9d", 0.5, 0, 0.5], ["Ac", "3b", 0, 0, 0.5], ["Se", "6c", 0, 0, 0.2346], ["Se", "18h", 0.1633, 0.8367, 0.0976]], "relaxed_in": "r²SCAN+rVV10", "starting_structure": "a calculated one from the Alexandria database"}, "values": {"sites": {"Rb1": {"Vzz_1e21_V_per_m2": -3.81, "asymmetry": 0.0, "isotope": "87Rb", "quadrupole_coupling_size_MHz": 12.3, "highest_NQR_line_MHz": 6.16}, "Rb2": {"Vzz_1e21_V_per_m2": -3.35, "asymmetry": 0.14, "isotope": "87Rb", "quadrupole_coupling_size_MHz": 10.8, "highest_NQR_line_MHz": 5.43}, "La": {"Vzz_1e21_V_per_m2": 4.29, "asymmetry": 0.23, "Vzz_axis": "at 61° to its shortest bond (to Se)", "isotope": "139La", "quadrupole_coupling_size_MHz": 21.3, "highest_NQR_line_MHz": 4.55}, "Ac": {"Vzz_1e21_V_per_m2": 11.8, "asymmetry": 0.0}, "Se1": {"Vzz_1e21_V_per_m2": 0.018, "asymmetry": 0.0}, "Se2": {"Vzz_1e21_V_per_m2": -1.48, "asymmetry": 0.29}}}, "ground_state": {"method": "r²SCAN+rVV10", "program": "dft", "energy_above_hull_meV_per_atom": 2, "magnetic_order": "none"}, "run_times": {"this_property": ["r²SCAN+rVV10 single point with electric field gradients (16 atoms, 108 k-points): 31 s on 16 vCPUs (Intel Xeon)."]}}